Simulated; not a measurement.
{"formula": "PbAl2O4", "space_group": "Ama2", "property": "surface energy and band edges", "of": {"face": "(0 1 0)", "terminations": ["Pb, with 2 O at 0.28 Å beneath it as cut", "2 Al, with 3 O at 0.16 Å beneath it as cut"]}, "method": {"name": "r²SCAN on a slab, with HSE06 for the band edges that are marked so", "program": "dft", "known_error": "In our tests on ten faces, ionisation energies were on average 0.4 eV off in HSE06 and 0.8 in r²SCAN, and up to 1.1 and 1.7 too low (MgO), and seven faces' affinities 0.3 and 0.4 eV off on average, and up to 0.9 and 1.2; the surface energy is untested."}, "notes": ["The cut parts groups that share a corner in the crystal, and leaves the bridging O on only one of them. Such a face may bond again in a way that wasn't found, and lie much lower.", "The band edges are the crystal's own, and leave out the face's states in the gap, which either side may hold.", "The cut breaks 7.0 Pb–O (2.29 to 2.42 Å) and 4.6 Al–O (1.75 Å) bonds per nm², for the two new faces together.", "The slab's two sides differ, so its energy and stress are their means, and any pair of numbers is in the order of the terminations.", "The slab is bare and stoichiometric. A learned potential (PET-OMat) chose its cut and starting positions, from which r²SCAN relaxed it, with its middle held. A reconstruction may have been missed.", "The remaining notes are on the crystal's structure and ground state.", "The gap in r²SCAN is typically 20 to 30% too narrow, by our tests.", "With spin–orbit coupling a gap in r²SCAN is usually too narrow, so it needn't be nearer the real one than the gap without."], "values": {"mean_surface_energy_J_per_m2": 1.15, "ionisation_energy_eV": [6.2, 7.08], "electron_affinity_eV": [1.72, 2.6], "ionisation_energy_hse06_eV": [6.66, 7.65], "electron_affinity_hse06_eV": [1.39, 2.38], "filled_surface_states_above_valence_top_eV": 0.5, "empty_surface_states_below_conduction_bottom_eV": 0.26, "mean_tensile_surface_stress_averaged_over_directions_N_per_m": 0.2, "outer_atoms_move_out_from_slab_middle_A": [{"Pb": -0.1}, {"Al": -0.22}]}, "structure": {"cell": {"a": 8.467, "b": 9.252, "c": 5.084}, "sites": [["Pb", "4b", 0.25, 0.0299, 0], ["Al", "8c", 0.0542, 0.1718, 0.4687], ["O", "4a", 0, 0, 0.3588], ["O", "4b", 0.25, 0.1856, 0.3501], ["O", "8c", 0.0555, 0.1911, 0.8126]], "relaxed_in": "r²SCAN", "starting_structure": "a measured one from the Crystallography Open Database", "slab": {"atoms": 70, "thickness_A": 23.1, "surface_cell": {"a": 5.08, "b": 8.47, "gamma": 90.0}}}, "ground_state": {"method": "r²SCAN", "program": "dft", "energy_above_hull_meV_per_atom": 6, "magnetic_order": "none"}, "notes_on_the_results": {"notes": ["The values leave out spin–orbit coupling, which takes the crystal's gap from 4.48 to 4.23 eV, and can move both band edges.", "Another cut of this face gives 1.19 J/m²."]}, "run_times": {"this_property": ["The learned potential PET-OMat, first guess at the structure, which DFT may not use (14 atoms): 14 s on 4 vCPUs (AMD EPYC).", "The learned potential PET-OMat, screening and relaxations of candidate slabs, 4 runs (at most 128 atoms): from 3.0 min (1 face) to 11 min (13 faces) on 16 vCPUs (AMD EPYC), summing to 22 min.", "r²SCAN single point, 23 runs: from 8 s (28 atoms, 16 k-points, cell with vacuum) to 3.2 min (70 atoms, 66 k-points, cell with vacuum) on 16 vCPUs, summing to 17 min.", "r²SCAN single point, 11 runs: from 6 s (14 atoms, 48 k-points) to 38 s (28 atoms, 36 k-points) on 4 vCPUs, summing to 4.8 min.", "r²SCAN relaxation in a fixed cell (28 atoms, 16 k-points, cell with vacuum, 5 steps): 4 s on one H100 GPU.", "r²SCAN relaxation in a fixed cell, 11 runs (cell with vacuum): from 18 s (56 atoms, 8 k-points, 7 steps) to 97 s (140 atoms, 4 k-points, 7 steps) on 16 vCPUs, summing to 8.1 min.", "r²SCAN single point with band energies, 6 runs (cell with vacuum): from 42 s (42 atoms, 16 k-points, bands at 38 k-points) to 2.8 min (140 atoms, 8 k-points, bands at 13 k-points) on 16 vCPUs (AMD EPYC), summing to 9.8 min.", "r²SCAN single point with band energies, 2 runs (14 atoms, bands at 1 k-point): 7 s (32 k-points) and 8 s (48 k-points) on 4 vCPUs (AMD EPYC).", "HSE06 single point with band energies (14 atoms, 32 k-points, bands at 2 k-points): 18 s on 16 vCPUs (AMD EPYC).", "HSE06 single point, 6 runs (cell with vacuum): from 33 s (28 atoms, 9 k-points) to 2.5 min (84 atoms, 3 k-points) on 16 vCPUs (AMD EPYC), summing to 8.1 min.", "Together these used 18 vCPU-hours and 4 s of an H100.", "These runs were for 8 cuts of its faces together."]}}